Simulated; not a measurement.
{"formula": "BaBPO5", "space_group": "P3_221", "property": "point defect", "of": {"defect": "B vacancy"}, "method": {"name": "HSE06 supercell at one k-point, with the atoms held where r²SCAN left them after a search in PBEsol, and corrected for its size", "program": "VASP 6.6.1, with our DFT code for the band gap and the permittivities, and pydefect 0.10.1 for the correction"}, "notes": ["At a charge of −1 or above, the vacancy's holes can bond the anions around it in many ways. So further starting structures brought those anions together, or moved one towards the empty site. The most promising new structures, if any, were also relaxed in r²SCAN, and count where it finds them clearly lower. A still lower one isn't ruled out.", "Each charge's spin was chosen at a k-point that splits degenerate levels, and in PBEsol unless another came close there, so a higher one may be the true one. Only the nearest neighbours are listed, so longer bonds may be left out.", "The remaining notes are on the crystal's structure and ground state.", "The gap in r²SCAN is typically 20 to 30% too narrow, by our tests."], "caution": "Some of these results are doubtful; see the notes after them.", "values": {"host_band_gap_eV": 7.53, "stable_charges": null, "transition_levels": [{"charges": "+1/0", "above_valence_band_eV": 1.35, "below_conduction_band_eV": 6.18}, {"charges": "0/-2", "above_valence_band_eV": null, "below_conduction_band_eV": null}, {"charges": "-2/-3", "above_valence_band_eV": 2.88, "below_conduction_band_eV": 4.65}]}, "structure": {"cell": {"a": 7.136, "c": 6.996}, "sites": [["Ba", "3a", 0.3939, 0, "2/3"], ["B", "3a", 0.9069, 0, "2/3"], ["P", "3b", 0.3891, 0, "1/6"], ["O", "3b", 0.9596, 0, "1/6"], ["O", "6c", 0.1391, 0.3216, 0.9633], ["O", "6c", 0.1433, 0.5702, 0.7006]], "relaxed_in": "r²SCAN", "starting_structure": "a measured one from the Crystallography Open Database"}, "ground_state": {"method": "r²SCAN", "program": "our DFT code", "energy_above_hull_meV_per_atom": 0, "magnetic_order": "none"}, "notes_on_the_results": {"notes": ["Charges from +3 to −3 were calculated, in a supercell of 72 atoms whose images lie 10.0 Å apart. There, at one mean-value k-point, away from Γ, VASP relaxed 56 defect structures with PBEsol, and then, with r²SCAN, the best at each charge that the defect held. A relaxation stops, often at its first step in the second functional, once it is predicted to gain under 4 meV more in the first or 8 meV in the second, and that gain is counted. One that runs out of steps may have up to 50 meV left. The size correction (after Kumagai and Oba) uses a static permittivity of 7.8.", "VASP then ran HSE06 on seven of the defect's structures and on the perfect cell, with the atoms held. Those are the states that were stable in r²SCAN or might become so, and the hybrid hasn't tested any other charge. The valence-band top is the perfect cell's highest level, moved by r²SCAN's step from its k-point to the true top, and the gap of 7.5 eV is HSE06's by our DFT code.", "At a charge of −1 its lowest structure was run only without spin, between two states that have spin. So a lower state there may have been missed, and the level that skips it isn't settled.", "A hybrid can put a charge's structures and spins in another order than r²SCAN does, and tends to favour bonds between anions. So any other one that r²SCAN had relaxed was to be repeated too, if by r²SCAN's differences of energy it would come within 0.2 eV of being stable in HSE06, or within 0.8 eV where it has more such bonds than r²SCAN's choice. That added three runs, at a charge of +1 and −1. For the charge of −1, a state with one more such bond and no unpaired electron lies 0.15 eV below the first one that HSE06 ran, and takes its place. r²SCAN had put it 0.07 eV above its own choice.", "As the Fermi level rises through the gap, the defect's charge seems to go from +1 to 0, then −2, then −3. (+1/0) lies 1.35 eV above the valence-band top and 6.18 eV below the conduction-band bottom. (0/−2) isn't settled, and came out 2.53 eV above the valence-band top and 5.00 eV below the conduction-band bottom. It takes more than one electron at once, but there the charge −1 lies 0.08 eV higher, so near that a negative U isn't shown. (−2/−3) lies 2.88 eV above the valence-band top and 4.65 eV below the conduction-band bottom.", "At a charge of −3, its 4 nearest O (at first 1.44 to 1.52 Å away) move about 0.45 Å outwards. At a charge of −2, with one unpaired electron and 85% of the atoms' spin on two O, its 4 nearest O (at first 1.44 to 1.52 Å away) move by 0.2 to 0.5 Å outwards. At a charge of 0, with one unpaired electron and 93% of the atoms' spin on two O, one O atom nearby moves 1.2 Å, and then has 1 O at 1.34 Å, while one other O atom moves 0.6 Å away from the site. At a charge of +1, with two unpaired electrons and 95% of the atoms' spin on two O, its 4 nearest O (at first 1.44 to 1.52 Å away) move by up to 0.5 Å outwards and 0.5 Å inwards, and two O have formed a bond of 1.23 Å.", "At a charge of +1, HSE06 leaves a force of 1.7 eV/Å, net of any in the perfect cell, on an atom, so that state might gain up to some tenths of an eV by relaxing.", "Where this defect's charge is +3, an atom has left its site, or a carrier lies some way off, so the defect has no clear centre. The size correction's point charge is then put at whichever of several places, among the defect's parts, makes the correction largest. One point charge describes so extended a defect only roughly, so that energy and its levels are less sure.", "HSE06 often makes so wide a gap too narrow, by a few tenths of an eV or, in the widest, by over 2 eV, so levels may lie further from one edge or both than is given, and one just inside the true gap may be missed."], "on_the_method": {"known_error": "This sort of defect wasn't checked systematically, but donors' levels deeper than 0.1 eV were 0.3 eV from measured ones on average, and anion vacancies' 0.5 eV."}}, "run_times": {"this_property": ["Our DFT code, r²SCAN single point (24 atoms, 48 k-points): 18 s on 4 vCPUs (Intel Xeon Platinum 8375C).", "Our DFT code, HSE06 single point (24 atoms, 18 k-points): 37 s on 16 vCPUs (AMD EPYC).", "Our DFT code, r²SCAN single point with band energies (24 atoms, 80 k-points, bands at 4 k-points): 21 s on 4 vCPUs (Intel Xeon 6975P-C).", "Our DFT code, r²SCAN DFPT Γ-point phonons, permittivity and Born charges with their ground state (24 atoms, 48 k-points, further k-points of its own for the field's response): 55 s on 16 vCPUs (AMD EPYC).", "pydefect, finite-size charge corrections, 72 runs: 2 to 5 s each on 4 vCPUs, summing to 3.3 min.", "Its runs, timed or not, include those on the perfect crystal, and the semilocal search for the defect's structures."]}}